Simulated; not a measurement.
{"formula": "SrLaAuS3", "space_group": "Cmcm", "property": "spin–orbit splittings at the band edges", "method": {"name": "r²SCAN with spin–orbit coupling", "program": "dft", "known_error": "In our tests on 11 semiconductors with no atom heavier than tellurium, r²SCAN's split-off energies were typically 5% under the measured ones (in Carrier and Wei, arXiv:cond-mat/0403409), while its gaps are usually too narrow, and its spin splittings have had only one test against measurement (Sakano et al., arXiv:1205.3005)."}, "notes": ["The bands, and so the gap, were made self-consistent with spin–orbit coupling, with no atom moved.", "The crystal has an inversion, which with time reversal keeps every level twofold, so no band's spins are split.", "The remaining notes are on the crystal's structure and ground state.", "The gap in r²SCAN is typically 20 to 30% too narrow, by our tests."], "values": {"r²SCAN_gap_without_the_coupling_eV": 1.97, "r²SCAN_gap_with_the_coupling_eV": 1.9, "valence_top_at": "Γ", "conduction_bottom_at": "Γ", "valence_spin_splitting_meV": 0, "valence_spin_splitting_coefficient_α_eV_Å": 0, "conduction_spin_splitting_meV": 0, "conduction_spin_splitting_coefficient_α_eV_Å": 0}, "structure": {"cell": {"a": 4.126, "b": 13.342, "c": 10.78}, "sites": [["Sr", "4c", 0, 0.2474, 0.25], ["La", "4a", 0, 0, 0], ["Au", "4c", 0, 0.5282, 0.25], ["S", "4c", 0, 0.9107, 0.25], ["S", "8f", 0, 0.3559, 0.569]], "relaxed_in": "r²SCAN", "starting_structure": "a calculated one from the Open Quantum Materials Database"}, "ground_state": {"method": "r²SCAN", "program": "dft", "energy_above_hull_meV_per_atom": 77, "magnetic_order": "none"}, "notes_on_the_results": {"notes": ["Without the coupling, the valence edge at Γ has three levels within 145 meV. With it, the second pair of levels there lies 93 meV lower than the first, and the third 183 meV lower. The closest fit to one threefold level has a split-off energy of 101 meV, with the reverse of the coupling's sign in p orbitals. That doesn't count as a value, since unrelated levels can fit an energy so far under their spread by chance.", "Without the coupling, the conduction edge isn't a threefold level that lies clear of the other bands, so it gets no split-off energy."]}, "run_times": {"this_property": ["r²SCAN+SOC single point with band energies (12 atoms, 48 k-points, with a search for the band edges over many further k-points): 19 s on 16 vCPUs (AMD EPYC)."]}}